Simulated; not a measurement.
{"formula": "CaSn(BO3)2", "space_group": "R-3", "property": "core-level binding energy in X-ray photoemission", "of": {"line": "B 1s"}, "method": {"name": "HSE06 without the valence electrons' spin–orbit coupling, with a core electron taken out of one atom in a supercell of 80 atoms, and the valence electrons relaxed (ΔSCF)", "program": "dft", "known_error": "In our tests without moments, this calculation in HSE06 missed 25 measured lines of B to Ti by 0.45 eV on average, mostly on the low side."}, "notes": ["The hole leaves the supercell charged. The DFT code adds 0.68 eV for its periodic images, with the electrons' permittivity of 2.8 to 3.2 that it gives in r²SCAN.", "Counted from the valence band's top, an energy tells as much of that top as of the atom's charge, and a spectrum that is counted from the Fermi level would lie higher.", "The energies are the calculation's own, with no measured line to set their scale. In the supercell, the DFT code's search for a lower state of the electrons was off. Satellites, vibrations and surfaces are left out.", "The remaining notes are on the crystal's structure and ground state.", "The gap in r²SCAN is typically 20 to 30% too narrow, by our tests."], "values": {"binding_energy_from_the_valence_band_top_eV": 188.04, "counted_from": "the valence band's top"}, "structure": {"cell": {"a": 4.868, "c": 16.104}, "sites": [["Ca", "3a", 0, 0, 0], ["Sn", "3b", 0, 0, 0.5], ["B", "6c", 0, 0, 0.2396], ["O", "18f", 0.0292, 0.7331, 0.2419]], "relaxed_in": "r²SCAN", "starting_structure": "a measured one from the Crystallography Open Database"}, "ground_state": {"method": "r²SCAN", "program": "dft", "energy_above_hull_meV_per_atom": 0, "magnetic_order": "none"}, "notes_on_the_results": {"notes": ["The same calculation in plain r²SCAN gives 189.26 eV. Part of that difference is the core's own, and alike in all of the element's crystals."]}, "run_times": {"this_property": ["HSE06 single point (10 atoms, 72 k-points): 7 s on 16 vCPUs (AMD EPYC).", "r²SCAN DFPT permittivity and Born charges with their ground state (10 atoms, 98 k-points, 98-point k-mesh for the density and further k-points of its own for the field's response): 5 s on 16 vCPUs (AMD EPYC).", "pydefect, image-charge correction: 1 s on 4 vCPUs (Intel Xeon).", "HSE06 ΔSCF core-level binding energy from a ground state and a spin-polarised core-hole run (80 atoms, 9 k-points): 38 min on 16 vCPUs (AMD EPYC).", "r²SCAN single point (10 atoms, 72 k-points): 2 s on 4 vCPUs (AMD EPYC).", "r²SCAN ΔSCF core-level binding energy from a ground state and a spin-polarised core-hole run (80 atoms, 9 k-points): 68 s on 16 vCPUs (AMD EPYC).", "Together these used 10 vCPU-hours."]}}